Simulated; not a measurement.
{"material": "YIn on diamond(110)", "family": "contacts to diamond", "design": {"semiconductor": "diamond", "face": "(110)", "contact": "YIn", "termination": null}, "name": "YIn on diamond(110)", "semiconductor": "diamond", "semiconductor_face": "(110)", "contact": "YIn", "contact_structure": "relaxed from COD 1539397", "contact_space_group": "Pm-3m", "spin": "none, so any magnetic order is left out", "terminating_element": null, "segregated_element": null, "method": "Periodic cells of alternating semiconductor and contact, each with two interfaces and its own orientation of the contact, which takes the strain. The learned potential PET-MAD chose each cell's endings and arrangement. Our DFT code then relaxed all but the semiconductor's middle in r²SCAN (PAW, 480 eV). A barrier joins r²SCAN's Fermi level to the bulk's HSE06 band edges through the electrostatic potential in that middle, with spin–orbit coupling in the valence edge. It and the interface energy are means of the cell's two interfaces. The interface energy is against the bulk semiconductor and the strained contact, whose strain energy is the learned potential's, at the chemical potentials given, which are in the middle of any range that is left free, and against the pure element for any added atoms. That with no reservoir has each cell at the potentials that favour it least, of those that the two crystals allow. A relaxation has settled once its forces are under 0.12 eV/Å and the next step promises under 0.03 eV, or once they are under 0.35 eV/Å and two steps have gained under 0.03 eV.", "check_against_measurements": {"summary": "This method failed its comparison with measurements on such contacts. Against published hole barriers of 38 contacts on bare or terminated diamond, it was 0.62 eV off (root mean square), and 0.31 eV too high on average. The difference between two contacts or terminations was 0.66 eV off, which ties with the 0.67 eV of predicting none. Compounds and interface energies are unchecked. That comparison came before terminated faces were made to keep their order, and a rerun of most of those cases was no better. The calculated gap is 5.30 eV, against a measured 5.47 (as quoted by Baumann and Nemanich, Journal of Applied Physics 83, 2072, 1998). So these values are this method's, and aren't known to be a real contact's.", "properties": {}}, "notes": ["every interface is clean and at 0 K; the search lets the outer 3 to 4 Å of each crystal mix, which for a reactive metal can take up most or all of the contact, as that may be only 11 Å thick", "the search is short and can miss the lowest arrangement, and the barriers have no image lowering or band bending", "the k-mesh is shifted to leave out the zone's centre, so states at a band's very edge aren't sampled; a negative barrier means that the Fermi level lies in the band, and its size is rough", "VASP supplied the band edges' small steps from the k-mesh to the true extrema, and the spin–orbit shift"], "electron_barrier_eV": 4.2, "hole_barrier_eV": 1.09, "hse06_band_gap_eV": 5.3, "interface_energy_J_per_m2": 3.31, "interface_energy_with_no_reservoir_J_per_m2": 3.68, "values_are": "means over the cells", "cells_without_a_result": 0, "barrier_standard_error_eV": 0.1, "barrier_standard_error_is": "from the 0.14 eV by which such a contact's cells usually scatter", "chemical_potentials_against_the_elements_eV": {"C": 0.0, "Y": -0.62, "In": -0.62}, "cells": [{"contact_face": "(100)", "contact_strains_percent": [0.6, -5.1], "area_angstrom2": 53.8, "formula": "C144In12Y16", "electron_barrier_eV": 4.17, "hole_barrier_eV": 1.13, "interface_energy_J_per_m2": 3.25, "rough_electron_barriers_at_the_semiconductors_upper_and_lower_faces_from_the_field_in_its_middle_eV": [4.07, 4.26], "k_mesh": [4, 4, 1], "largest_force_eV_per_angstrom": 0.34, "relaxation_settled": true, "thickest_mixed_layer_angstrom": 0.0, "contact_atoms": 28, "contact_atoms_over_3.6_angstrom_from_the_semiconductors": 20, "structure_from_the_learned_potential": {"lattice_angstrom": [[0.0, 7.121, 0.0], [-7.553, 0.0, 0.0], [-3.132, -1.38, 30.027]], "species": ["In", "In", "In", "In", "Y", "Y", "Y", "Y", "C", "C", "C", "C", "C", "C", "C", "C", "C", "C", "C", "C", "C", "C", "C", "C", "C", "C", "C", "C", "C", "C", "C", "C", "C", "C", "C", "C", "C", "C", "C", "C", "C", "C", "C", "C", "C", "C", "C", "C", "C", "C", "C", "C", "C", "C", "C", "C", "C", "C", "C", "C", "C", "C", "C", "C", "C", "C", "C", "C", "C", "C", "C", "C", "C", "C", "C", "C", "C", "C", "C", "C", "C", "C", "C", "C", "C", "C", "C", "C", "C", "C", "C", "C", "C", "C", "C", "C", "C", "C", "C", "C", "C", "C", "C", "C", "C", "C", "C", "C", "C", "C", "C", "C", "C", "C", "C", "C", "C", "C", "C", "C", "C", "C", "C", "C", "C", "C", "C", "C", "C", "C", "C", "C", "C", "C", "C", "C", "C", "C", "C", "C", "C", "C", "C", "C", "C", "C", "C", "C", "C", "C", "C", "C", "Y", "Y", "Y", "Y", "In", "In", "In", "In", "Y", "Y", "Y", "Y", "In", "In", "In", "In", "Y", "Y", "Y", "Y"], "cartesian_positions_angstrom": [[-2.67, 5.278, -10.933], [-2.671, 1.72, -10.933], [-6.22, 5.275, -10.815], [-6.22, 1.717, -10.815], [-4.266, 3.536, -8.746], [-0.837, 3.486, -8.793], [-0.838, -0.074, -8.795], [-4.267, -0.025, -8.748], [-2.533, 2.65, -6.973], [-2.532, 6.214, -6.975], [-3.804, 5.361, -6.957], [-1.257, 5.357, -6.969], [-1.255, 1.796, -6.968], [-3.806, 1.797, -6.955], [-7.543, 2.613, -6.848], [-7.547, 6.174, -6.851], [-5.064, 2.609, -6.83], [-5.068, 6.164, -6.837], [-6.301, 1.877, -6.769], [-6.307, 5.437, -6.77], [-2.526, 0.002, -5.702], [-2.52, 3.56, -5.699], [-3.769, 4.436, -5.698], [-1.273, 0.872, -5.698], [-3.779, 0.874, -5.693], [-1.27, 4.433, -5.7], [-6.302, 0.847, -5.675], [-6.3, 4.415, -5.667], [-5.039, 0.008, -5.648], [-0.011, 0.013, -5.653], [-5.036, 3.58, -5.642], [-0.006, 3.575, -5.648], [-2.514, 6.234, -4.421], [-1.264, 1.78, -4.417], [-3.772, 1.783, -4.415], [-3.764, 5.339, -4.417], [-2.516, 2.67, -4.419], [-1.266, 5.338, -4.418], [-5.024, 6.235, -4.393], [-5.035, 2.676, -4.395], [-0.007, 6.232, -4.4], [-6.292, 1.778, -4.4], [-6.291, 5.35, -4.392], [-0.001, 2.67, -4.396], [0.0, 0.0, -3.147], [-1.259, 4.451, -3.147], [0.0, 3.561, -3.147], [-1.259, 0.89, -3.147], [-5.036, 0.0, -3.147], [-6.294, 4.451, -3.147], [-5.036, 3.561, -3.147], [-6.294, 0.89, -3.147], [-2.518, 0.0, -3.147], [-3.777, 4.451, -3.147], [-2.518, 3.561, -3.147], [-3.777, 0.89, -3.147], [-6.294, 1.78, -1.888], [0.0, 6.231, -1.888], [-6.294, 5.341, -1.888], [0.0, 2.67, -1.888], [-3.777, 1.78, -1.888], [-5.036, 6.231, -1.888], [-3.777, 5.341, -1.888], [-5.036, 2.67, -1.888], [-1.259, 1.78, -1.888], [-2.518, 6.231, -1.888], [-1.259, 5.341, -1.888], [-2.518, 2.67, -1.888], [-5.036, 3.561, -0.629], [-6.294, 0.89, -0.629], [-5.036, 0.0, -0.629], [-6.294, 4.451, -0.629], [-2.518, 3.561, -0.629], [-3.777, 0.89, -0.629], [-2.518, 0.0, -0.629], [-3.777, 4.451, -0.629], [0.0, 3.561, -0.629], [-1.259, 0.89, -0.629], [0.0, 0.0, -0.629], [-1.259, 4.451, -0.629], [-3.777, 5.341, 0.629], [-5.036, 2.67, 0.629], [-3.777, 1.78, 0.629], [-5.036, 6.231, 0.629], [-1.259, 5.341, 0.629], [-2.518, 2.67, 0.629], [-1.259, 1.78, 0.629], [-2.518, 6.231, 0.629], [-6.294, 5.341, 0.629], [-7.553, 2.67, 0.629], [-6.294, 1.78, 0.629], [-7.553, 6.231, 0.629], [-2.518, 0.0, 1.888], [-3.777, 4.451, 1.888], [-2.518, 3.561, 1.888], [-3.777, 0.89, 1.888], [0.0, 0.0, 1.888], [-1.259, 4.451, 1.888], [0.0, 3.561, 1.888], [-1.259, 0.89, 1.888], [-5.036, 0.0, 1.888], [-6.294, 4.451, 1.888], [-5.036, 3.561, 1.888], [-6.294, 0.89, 1.888], [-1.259, 1.78, 3.147], [-2.518, 6.231, 3.147], [-1.259, 5.341, 3.147], [-2.518, 2.67, 3.147], [-6.294, 1.78, 3.147], [-7.553, 6.231, 3.147], [-6.294, 5.341, 3.147], [-7.553, 2.67, 3.147], [-3.777, 1.78, 3.147], [-5.036, 6.231, 3.147], [-3.777, 5.341, 3.147], [-5.036, 2.67, 3.147], [-6.293, 4.459, 4.41], [-6.296, 0.9, 4.409], [-5.039, 3.559, 4.406], [-1.269, 4.447, 4.403], [-2.526, 0.008, 4.403], [-1.257, 0.892, 4.408], [-2.534, 3.56, 4.407], [-5.044, -0.002, 4.406], [0.004, 0.003, 4.409], [0.001, 3.57, 4.406], [-3.787, 4.456, 4.42], [-3.789, 0.892, 4.418], [-6.293, 5.369, 5.669], [-5.044, 2.669, 5.681], [-2.519, 6.226, 5.672], [-6.29, 1.807, 5.669], [-1.268, 5.367, 5.66], [-1.263, 1.811, 5.665], [-5.044, 6.228, 5.679], [-2.521, 2.66, 5.675], [-7.557, 6.228, 5.678], [-7.549, 2.671, 5.674], [-3.782, 5.366, 5.683], [-3.785, 1.802, 5.681], [-5.044, 3.605, 6.901], [-2.503, 0.038, 6.898], [-5.047, 0.04, 6.902], [-2.5, 3.594, 6.898], [-1.269, 4.438, 6.885], [-1.266, 0.874, 6.884], [-6.292, 4.429, 6.885], [-6.288, 0.87, 6.887], [-3.774, 0.837, 6.953], [-3.768, 4.399, 6.953], [-7.554, 0.084, 6.925], [-7.56, 3.645, 6.924], [-3.782, 2.561, 8.698], [-3.782, 6.121, 8.699], [-0.008, 5.516, 8.657], [-0.008, 1.956, 8.657], [-1.735, 3.911, 10.911], [-5.84, 3.908, 10.907], [-5.839, 0.35, 10.907], [-1.735, 0.353, 10.911], [-0.01, 2.151, 13.126], [-3.786, 2.102, 12.808], [-0.01, 5.712, 13.124], [-3.786, 5.662, 12.806], [-2.074, 3.904, 15.028], [-5.506, 3.906, 15.026], [-2.074, 0.34, 15.028], [-5.506, 0.343, 15.026], [-0.033, 2.114, 16.947], [-3.771, 2.126, 17.203], [-0.033, 5.675, 16.949], [-3.77, 5.686, 17.206]]}, "structure_relaxed_in_r2scan": {"lattice_angstrom": [[0.0, 7.121, 0.0], [-7.553, 0.0, 0.0], [-3.1, -1.413, 30.155]], "species": ["In", "In", "In", "In", "Y", "Y", "Y", "Y", "C", "C", "C", "C", "C", "C", "C", "C", "C", "C", "C", "C", "C", "C", "C", "C", "C", "C", "C", "C", "C", "C", "C", "C", "C", "C", "C", "C", "C", "C", "C", "C", "C", "C", "C", "C", "C", "C", "C", "C", "C", "C", "C", "C", "C", "C", "C", "C", "C", "C", "C", "C", "C", "C", "C", "C", "C", "C", "C", "C", "C", "C", "C", "C", "C", "C", "C", "C", "C", "C", "C", "C", "C", "C", "C", "C", "C", "C", "C", "C", "C", "C", "C", "C", "C", "C", "C", "C", "C", "C", "C", "C", "C", "C", "C", "C", "C", "C", "C", "C", "C", "C", "C", "C", "C", "C", "C", "C", "C", "C", "C", "C", "C", "C", "C", "C", "C", "C", "C", "C", "C", "C", "C", "C", "C", "C", "C", "C", "C", "C", "C", "C", "C", "C", "C", "C", "C", "C", "C", "C", "C", "C", "C", "C", "Y", "Y", "Y", "Y", "In", "In", "In", "In", "Y", "Y", "Y", "Y", "In", "In", "In", "In", "Y", "Y", "Y", "Y"], "cartesian_positions_angstrom": [[-2.741, 5.249, -11.025], [-2.741, 1.693, -11.025], [-6.188, 5.266, -10.84], [-6.188, 1.709, -10.84], [-4.223, 3.503, -8.725], [-0.871, 3.445, -8.787], [-0.871, -0.116, -8.788], [-4.222, -0.058, -8.727], [-2.536, 2.636, -6.95], [-2.534, 6.201, -6.946], [-3.806, 5.36, -6.941], [-1.262, 5.355, -6.958], [-1.26, 1.796, -6.957], [-3.809, 1.798, -6.94], [-7.552, 2.617, -6.832], [-7.554, 6.177, -6.833], [-5.073, 2.603, -6.816], [-5.072, 6.161, -6.818], [-6.313, 1.907, -6.729], [-6.315, 5.467, -6.734], [-2.526, -0.002, -5.696], [-2.525, 3.562, -5.709], [-3.779, 4.441, -5.695], [-1.274, 0.884, -5.697], [-3.778, 0.88, -5.693], [-1.272, 4.444, -5.697], [-6.305, 0.855, -5.673], [-6.305, 4.416, -5.681], [-5.042, 0.02, -5.66], [-0.014, 0.02, -5.66], [-5.042, 3.582, -5.657], [-0.012, 3.579, -5.658], [-2.517, 6.226, -4.414], [-1.271, 1.783, -4.414], [-3.768, 1.78, -4.414], [-3.776, 5.339, -4.416], [-2.52, 2.679, -4.421], [-1.257, 5.343, -4.415], [-5.034, 6.232, -4.402], [-5.029, 2.67, -4.401], [0.002, 6.234, -4.402], [-6.294, 1.799, -4.396], [-6.293, 5.354, -4.4], [-0.006, 2.668, -4.402], [0.0, 0.0, -3.147], [-1.259, 4.451, -3.147], [0.0, 3.561, -3.147], [-1.259, 0.89, -3.147], [-5.036, 0.0, -3.147], [-6.294, 4.451, -3.147], [-5.036, 3.561, -3.147], [-6.294, 0.89, -3.147], [-2.518, 0.0, -3.147], [-3.777, 4.451, -3.147], [-2.518, 3.561, -3.147], [-3.777, 0.89, -3.147], [-6.294, 1.78, -1.888], [0.0, 6.231, -1.888], [-6.294, 5.341, -1.888], [0.0, 2.67, -1.888], [-3.777, 1.78, -1.888], [-5.036, 6.231, -1.888], [-3.777, 5.341, -1.888], [-5.036, 2.67, -1.888], [-1.259, 1.78, -1.888], [-2.518, 6.231, -1.888], [-1.259, 5.341, -1.888], [-2.518, 2.67, -1.888], [-5.036, 3.561, -0.629], [-6.294, 0.89, -0.629], [-5.036, 0.0, -0.629], [-6.294, 4.451, -0.629], [-2.518, 3.561, -0.629], [-3.777, 0.89, -0.629], [-2.518, 0.0, -0.629], [-3.777, 4.451, -0.629], [0.0, 3.561, -0.629], [-1.259, 0.89, -0.629], [0.0, 0.0, -0.629], [-1.259, 4.451, -0.629], [-3.777, 5.341, 0.629], [-5.036, 2.67, 0.629], [-3.777, 1.78, 0.629], [-5.036, 6.231, 0.629], [-1.259, 5.341, 0.629], [-2.518, 2.67, 0.629], [-1.259, 1.78, 0.629], [-2.518, 6.231, 0.629], [-6.294, 5.341, 0.629], [-7.553, 2.67, 0.629], [-6.294, 1.78, 0.629], [-7.553, 6.231, 0.629], [-2.518, 0.0, 1.888], [-3.777, 4.451, 1.888], [-2.518, 3.561, 1.888], [-3.777, 0.89, 1.888], [0.0, 0.0, 1.888], [-1.259, 4.451, 1.888], [0.0, 3.561, 1.888], [-1.259, 0.89, 1.888], [-5.036, 0.0, 1.888], [-6.294, 4.451, 1.888], [-5.036, 3.561, 1.888], [-6.294, 0.89, 1.888], [-1.259, 1.78, 3.147], [-2.518, 6.231, 3.147], [-1.259, 5.341, 3.147], [-2.518, 2.67, 3.147], [-6.294, 1.78, 3.147], [-7.553, 6.231, 3.147], [-6.294, 5.341, 3.147], [-7.553, 2.67, 3.147], [-3.777, 1.78, 3.147], [-5.036, 6.231, 3.147], [-3.777, 5.341, 3.147], [-5.036, 2.67, 3.147], [-6.298, 4.441, 4.398], [-6.298, 0.878, 4.397], [-5.036, 3.556, 4.41], [-1.265, 4.438, 4.398], [-2.524, -0.009, 4.412], [-1.265, 0.88, 4.399], [-2.526, 3.553, 4.412], [-5.034, -0.005, 4.41], [-0.005, -0.002, 4.418], [-0.004, 3.559, 4.418], [-3.781, 4.441, 4.414], [-3.779, 0.881, 4.416], [-6.291, 5.354, 5.668], [-5.042, 2.646, 5.68], [-2.523, 6.203, 5.682], [-6.292, 1.792, 5.666], [-1.27, 5.353, 5.667], [-1.271, 1.794, 5.669], [-5.042, 6.209, 5.681], [-2.523, 2.644, 5.681], [-7.559, 6.216, 5.676], [-7.558, 2.655, 5.676], [-3.784, 5.331, 5.683], [-3.784, 1.771, 5.685], [-5.057, 3.593, 6.876], [-2.502, 0.03, 6.877], [-5.057, 0.035, 6.876], [-2.504, 3.592, 6.876], [-1.272, 4.396, 6.847], [-1.271, 0.834, 6.847], [-6.289, 4.397, 6.847], [-6.29, 0.836, 6.846], [-3.779, 0.822, 6.963], [-3.781, 4.384, 6.962], [-7.556, 0.077, 6.92], [-7.557, 3.639, 6.919], [-3.779, 2.64, 8.721], [-3.779, 6.2, 8.722], [-0.002, 5.468, 8.65], [0.0, 1.908, 8.648], [-1.664, 3.852, 10.953], [-5.895, 3.852, 10.937], [-5.893, 0.298, 10.937], [-1.665, 0.3, 10.953], [0.006, 2.127, 13.218], [-3.783, 2.038, 12.783], [0.005, 5.688, 13.212], [-3.783, 5.598, 12.776], [-2.142, 3.862, 15.061], [-5.433, 3.867, 15.068], [-2.142, 0.295, 15.061], [-5.433, 0.3, 15.068], [-0.052, 2.083, 16.965], [-3.749, 2.079, 17.295], [-0.052, 5.643, 16.967], [-3.749, 5.64, 17.3]]}}, {"contact_face": "(100)", "contact_strains_percent": [0.6, -5.1], "area_angstrom2": 53.8, "formula": "C142In12Y16", "electron_barrier_eV": 4.24, "hole_barrier_eV": 1.06, "interface_energy_J_per_m2": 3.37, "k_mesh": [6, 4, 1], "largest_force_eV_per_angstrom": 0.307, "relaxation_settled": true, "thickest_mixed_layer_angstrom": 0.0, "contact_atoms": 28, "contact_atoms_over_3.6_angstrom_from_the_semiconductors": 20, "structure_from_the_learned_potential": {"lattice_angstrom": [[5.035, 0.0, 0.0], [0.0, 10.682, 0.0], [-2.522, 0.512, 30.099]], "species": ["In", "In", "In", "In", "Y", "Y", "Y", "Y", "C", "C", "C", "C", "C", "C", "C", "C", "C", "C", "C", "C", "C", "C", "C", "C", "C", "C", "C", "C", "C", "C", "C", "C", "C", "C", "C", "C", "C", "C", "C", "C", "C", "C", "C", "C", "C", "C", "C", "C", "C", "C", "C", "C", "C", "C", "C", "C", "C", "C", "C", "C", "C", "C", "C", "C", "C", "C", "C", "C", "C", "C", "C", "C", "C", "C", "C", "C", "C", "C", "C", "C", "C", "C", "C", "C", "C", "C", "C", "C", "C", "C", "C", "C", "C", "C", "C", "C", "C", "C", "C", "C", "C", "C", "C", "C", "C", "C", "C", "C", "C", "C", "C", "C", "C", "C", "C", "C", "C", "C", "C", "C", "C", "C", "C", "C", "C", "C", "C", "C", "C", "C", "C", "C", "C", "C", "C", "C", "C", "C", "C", "C", "C", "C", "C", "C", "C", "C", "C", "C", "C", "C", "Y", "Y", "Y", "Y", "In", "In", "In", "In", "Y", "Y", "Y", "Y", "In", "In", "In", "In", "Y", "Y", "Y", "Y"], "cartesian_positions_angstrom": [[1.25, 5.431, -10.942], [3.77, 3.049, -10.928], [1.252, 0.018, -10.869], [3.769, 8.226, -10.856], [1.257, 2.872, -8.959], [1.252, 7.944, -8.805], [3.77, 0.185, -8.696], [3.781, 4.962, -7.962], [2.046, 6.436, -7.049], [0.477, 6.434, -7.046], [1.263, 5.172, -6.974], [3.781, 1.826, -6.912], [2.544, 2.665, -6.922], [5.016, 2.667, -6.922], [2.521, 9.734, -6.908], [5.031, 9.729, -6.906], [1.264, 1.862, -6.876], [3.776, 8.983, -6.798], [1.26, 8.966, -6.777], [3.788, 7.924, -5.743], [1.258, 0.889, -5.698], [2.479, 7.115, -5.699], [0.059, 7.112, -5.694], [3.777, 0.894, -5.672], [2.523, 0.037, -5.67], [5.03, 0.033, -5.672], [1.262, 4.42, -5.668], [2.535, 3.582, -5.649], [5.024, 3.582, -5.65], [3.779, 4.433, -5.636], [1.267, 8.056, -5.59], [3.781, 5.341, -4.434], [5.043, 6.225, -4.421], [2.516, 6.224, -4.426], [3.777, 8.895, -4.414], [2.523, 9.801, -4.405], [5.034, 9.799, -4.406], [1.259, 1.778, -4.397], [2.514, 2.661, -4.398], [3.779, 1.786, -4.395], [1.262, 5.332, -4.41], [5.042, 2.663, -4.398], [1.262, 8.92, -4.372], [0.0, 7.121, -3.147], [3.777, 4.451, -3.147], [0.0, 0.0, -3.147], [3.777, 8.011, -3.147], [0.0, 3.561, -3.147], [3.777, 0.89, -3.147], [2.518, 7.121, -3.147], [1.259, 4.451, -3.147], [2.518, 0.0, -3.147], [1.259, 8.011, -3.147], [2.518, 3.561, -3.147], [1.259, 0.89, -3.147], [1.259, 8.902, -1.888], [0.0, 6.231, -1.888], [1.259, 1.78, -1.888], [0.0, 9.792, -1.888], [1.259, 5.341, -1.888], [0.0, 2.67, -1.888], [3.777, 8.902, -1.888], [2.518, 6.231, -1.888], [3.777, 1.78, -1.888], [2.518, 9.792, -1.888], [3.777, 5.341, -1.888], [2.518, 2.67, -1.888], [2.518, 0.0, -0.629], [1.259, 8.011, -0.629], [2.518, 3.561, -0.629], [1.259, 0.89, -0.629], [2.518, 7.121, -0.629], [1.259, 4.451, -0.629], [0.0, 0.0, -0.629], [3.777, 8.011, -0.629], [0.0, 3.561, -0.629], [3.777, 0.89, -0.629], [0.0, 7.121, -0.629], [3.777, 4.451, -0.629], [3.777, 1.78, 0.629], [2.518, 9.792, 0.629], [3.777, 5.341, 0.629], [2.518, 2.67, 0.629], [3.777, 8.902, 0.629], [2.518, 6.231, 0.629], [1.259, 1.78, 0.629], [0.0, 9.792, 0.629], [1.259, 5.341, 0.629], [0.0, 2.67, 0.629], [1.259, 8.902, 0.629], [0.0, 6.231, 0.629], [0.0, 3.561, 1.888], [3.777, 0.89, 1.888], [0.0, 7.121, 1.888], [3.777, 4.451, 1.888], [0.0, 0.0, 1.888], [3.777, 8.011, 1.888], [2.518, 3.561, 1.888], [1.259, 0.89, 1.888], [2.518, 7.121, 1.888], [1.259, 4.451, 1.888], [2.518, 0.0, 1.888], [1.259, 8.011, 1.888], [1.259, 5.341, 3.147], [0.0, 2.67, 3.147], [1.259, 8.902, 3.147], [0.0, 6.231, 3.147], [1.259, 1.78, 3.147], [0.0, 9.792, 3.147], [3.777, 5.341, 3.147], [2.518, 2.67, 3.147], [3.777, 8.902, 3.147], [2.518, 6.231, 3.147], [3.777, 1.78, 3.147], [2.518, 9.792, 3.147], [3.771, 7.992, 4.371], [5.031, 3.57, 4.397], [1.257, 4.45, 4.394], [2.516, 3.566, 4.401], [3.772, 4.452, 4.399], [-0.005, 7.106, 4.406], [2.507, 7.114, 4.406], [3.785, 0.893, 4.407], [1.248, 8.014, 4.409], [5.036, -0.002, 4.426], [2.524, 0.011, 4.42], [1.258, 0.891, 4.433], [3.767, 8.859, 5.586], [1.26, 1.797, 5.633], [0.016, 2.647, 5.648], [2.504, 2.646, 5.651], [3.776, 1.81, 5.664], [0.004, 6.193, 5.674], [2.511, 6.2, 5.669], [1.262, 5.336, 5.675], [4.984, 9.787, 5.698], [2.563, 9.803, 5.69], [3.772, 5.341, 5.701], [1.262, 8.982, 5.74], [3.773, 7.946, 6.777], [1.256, 7.926, 6.806], [3.772, 4.37, 6.877], [-0.003, 7.177, 6.904], [2.514, 7.177, 6.902], [0.017, 3.561, 6.92], [1.251, 4.402, 6.919], [2.488, 3.566, 6.92], [3.77, 1.057, 6.969], [2.984, 10.481, 7.039], [4.559, 10.48, 7.042], [1.251, 1.267, 7.962], [1.245, 6.055, 8.704], [3.765, 8.975, 8.804], [3.767, 3.369, 8.96], [1.246, 8.716, 10.86], [3.763, 6.234, 10.86], [1.247, 3.188, 10.922], [3.766, 0.807, 10.937], [1.251, 0.666, 13.008], [3.769, 8.748, 12.955], [1.25, 6.015, 12.938], [3.768, 3.403, 13.013], [3.767, 0.675, 15.077], [1.249, 8.719, 15.049], [3.766, 6.076, 15.017], [1.249, 3.378, 15.047], [1.25, 0.736, 17.154], [3.769, 8.684, 17.145], [1.248, 6.084, 17.089], [3.769, 3.344, 17.081]]}, "structure_relaxed_in_r2scan": {"lattice_angstrom": [[5.035, 0.0, 0.0], [0.0, 10.682, 0.0], [-2.517, 0.324, 29.719]], "species": ["In", "In", "In", "In", "Y", "Y", "Y", "Y", "C", "C", "C", "C", "C", "C", "C", "C", "C", "C", "C", "C", "C", "C", "C", "C", "C", "C", "C", "C", "C", "C", "C", "C", "C", "C", "C", "C", "C", "C", "C", "C", "C", "C", "C", "C", "C", "C", "C", "C", "C", "C", "C", "C", "C", "C", "C", "C", "C", "C", "C", "C", "C", "C", "C", "C", "C", "C", "C", "C", "C", "C", "C", "C", "C", "C", "C", "C", "C", "C", "C", "C", "C", "C", "C", "C", "C", "C", "C", "C", "C", "C", "C", "C", "C", "C", "C", "C", "C", "C", "C", "C", "C", "C", "C", "C", "C", "C", "C", "C", "C", "C", "C", "C", "C", "C", "C", "C", "C", "C", "C", "C", "C", "C", "C", "C", "C", "C", "C", "C", "C", "C", "C", "C", "C", "C", "C", "C", "C", "C", "C", "C", "C", "C", "C", "C", "C", "C", "C", "C", "C", "C", "Y", "Y", "Y", "Y", "In", "In", "In", "In", "Y", "Y", "Y", "Y", "In", "In", "In", "In", "Y", "Y", "Y", "Y"], "cartesian_positions_angstrom": [[1.256, 5.567, -10.88], [3.772, 3.062, -10.836], [1.255, 0.265, -10.82], [3.773, 8.411, -10.896], [1.254, 3.072, -8.978], [1.256, 8.071, -8.797], [3.773, 0.32, -8.613], [3.773, 5.11, -7.935], [2.032, 6.462, -7.042], [0.479, 6.462, -7.042], [1.256, 5.163, -7.002], [3.771, 1.85, -6.81], [2.518, 2.626, -6.862], [5.025, 2.625, -6.861], [2.522, 9.71, -6.892], [5.021, 9.708, -6.893], [1.254, 1.873, -6.836], [3.771, 8.97, -6.773], [1.254, 8.962, -6.732], [3.778, 7.914, -5.737], [1.257, 0.871, -5.705], [2.469, 7.115, -5.686], [0.048, 7.11, -5.682], [3.775, 0.88, -5.655], [2.518, 0.023, -5.674], [5.031, 0.023, -5.677], [1.255, 4.436, -5.668], [2.53, 3.601, -5.653], [5.016, 3.602, -5.653], [3.772, 4.442, -5.616], [1.256, 8.043, -5.576], [3.77, 5.354, -4.421], [5.037, 6.221, -4.421], [2.508, 6.227, -4.424], [3.772, 8.902, -4.414], [2.511, 9.791, -4.404], [5.034, 9.793, -4.408], [1.26, 1.778, -4.407], [2.516, 2.657, -4.401], [3.777, 1.787, -4.393], [1.257, 5.342, -4.411], [5.039, 2.656, -4.402], [1.254, 8.92, -4.363], [0.0, 7.121, -3.147], [3.777, 4.451, -3.147], [0.0, 0.0, -3.147], [3.777, 8.011, -3.147], [0.0, 3.561, -3.147], [3.777, 0.89, -3.147], [2.518, 7.121, -3.147], [1.259, 4.451, -3.147], [2.518, 0.0, -3.147], [1.259, 8.011, -3.147], [2.518, 3.561, -3.147], [1.259, 0.89, -3.147], [1.259, 8.902, -1.888], [0.0, 6.231, -1.888], [1.259, 1.78, -1.888], [0.0, 9.792, -1.888], [1.259, 5.341, -1.888], [0.0, 2.67, -1.888], [3.777, 8.902, -1.888], [2.518, 6.231, -1.888], [3.777, 1.78, -1.888], [2.518, 9.792, -1.888], [3.777, 5.341, -1.888], [2.518, 2.67, -1.888], [2.518, 0.0, -0.629], [1.259, 8.011, -0.629], [2.518, 3.561, -0.629], [1.259, 0.89, -0.629], [2.518, 7.121, -0.629], [1.259, 4.451, -0.629], [0.0, 0.0, -0.629], [3.777, 8.011, -0.629], [0.0, 3.561, -0.629], [3.777, 0.89, -0.629], [0.0, 7.121, -0.629], [3.777, 4.451, -0.629], [3.777, 1.78, 0.629], [2.518, 9.792, 0.629], [3.777, 5.341, 0.629], [2.518, 2.67, 0.629], [3.777, 8.902, 0.629], [2.518, 6.231, 0.629], [1.259, 1.78, 0.629], [0.0, 9.792, 0.629], [1.259, 5.341, 0.629], [0.0, 2.67, 0.629], [1.259, 8.902, 0.629], [0.0, 6.231, 0.629], [0.0, 3.561, 1.888], [3.777, 0.89, 1.888], [0.0, 7.121, 1.888], [3.777, 4.451, 1.888], [0.0, 0.0, 1.888], [3.777, 8.011, 1.888], [2.518, 3.561, 1.888], [1.259, 0.89, 1.888], [2.518, 7.121, 1.888], [1.259, 4.451, 1.888], [2.518, 0.0, 1.888], [1.259, 8.011, 1.888], [1.259, 5.341, 3.147], [0.0, 2.67, 3.147], [1.259, 8.902, 3.147], [0.0, 6.231, 3.147], [1.259, 1.78, 3.147], [0.0, 9.792, 3.147], [3.777, 5.341, 3.147], [2.518, 2.67, 3.147], [3.777, 8.902, 3.147], [2.518, 6.231, 3.147], [3.777, 1.78, 3.147], [2.518, 9.792, 3.147], [3.773, 7.992, 4.363], [5.031, 3.572, 4.402], [1.259, 4.44, 4.391], [2.522, 3.573, 4.402], [3.778, 4.453, 4.408], [-0.006, 7.121, 4.407], [2.516, 7.122, 4.406], [3.774, 0.887, 4.409], [1.256, 8.009, 4.41], [5.026, 0.005, 4.423], [2.519, 0.008, 4.421], [1.254, 0.876, 4.422], [3.777, 8.871, 5.576], [1.258, 1.79, 5.616], [0.014, 2.628, 5.655], [2.501, 2.629, 5.654], [3.775, 1.794, 5.666], [0.005, 6.203, 5.674], [2.514, 6.206, 5.674], [1.261, 5.345, 5.655], [4.991, 9.799, 5.685], [2.565, 9.801, 5.682], [3.776, 5.361, 5.705], [1.261, 8.994, 5.734], [3.777, 7.949, 6.731], [1.26, 7.94, 6.771], [3.776, 4.359, 6.839], [0.01, 7.202, 6.89], [2.51, 7.201, 6.892], [0.003, 3.605, 6.862], [1.258, 4.379, 6.813], [2.512, 3.605, 6.861], [3.775, 1.069, 7.0], [2.998, 10.453, 7.04], [4.553, 10.453, 7.04], [1.257, 1.126, 7.937], [1.256, 5.914, 8.615], [3.775, 8.847, 8.794], [3.775, 3.169, 8.983], [1.257, 8.55, 10.893], [3.774, 5.985, 10.818], [1.257, 3.202, 10.838], [3.773, 0.671, 10.882], [1.256, 0.621, 12.787], [3.774, 8.618, 12.81], [1.256, 5.895, 12.846], [3.774, 3.334, 12.903], [3.774, 0.582, 14.825], [1.256, 8.641, 14.862], [3.773, 6.004, 14.897], [1.256, 3.306, 14.859], [1.256, 0.707, 16.87], [3.774, 8.647, 16.91], [1.256, 5.976, 16.94], [3.774, 3.249, 16.813]]}}], "notes_on_the_results": {"notes": ["the search could add or remove atoms at the chemical potentials given, as if from a reservoir, and the interface energy includes what that gained; had the two crystals been their only source, with pure elements left over, the same cells would give 3.68 J/m², or less if those elements reacted in turn"]}, "run_times": ["structure search with the learned potential PET-MAD, 4 runs (122 to 172 atoms): 482 to 1,169 s each on 16 vCPUs (AMD EPYC, Intel Xeon).", "r²SCAN relaxation in our DFT code, 2 runs (170 to 172 atoms): 102 to 778 s each on 16 vCPUs (AMD EPYC, Intel Xeon).", "r²SCAN single point in our DFT code (172 atoms): 256 s on 16 vCPUs (AMD EPYC).", "r²SCAN single point in our DFT code (170 atoms): 148 s on 16 vCPUs (AMD EPYC)."]}